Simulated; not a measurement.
{"material": "Hf₅Sn₃ on CdZnTe₂(001)", "family": "metallic compounds on III–V and II–VI semiconductors", "design": {"semiconductor": "CdZnTe2", "face": "(001)", "contact": "Hf5Sn3"}, "name": "Hf₅Sn₃ on CdZnTe₂(001)", "semiconductor": "CdZnTe2", "semiconductor_face": "(001)", "contact": "Hf5Sn3", "contact_structure": "relaxed from COD 1523285", "contact_space_group": "P6_3/mcm", "spin": "none, so any magnetic order is left out", "terminating_element": null, "segregated_element": null, "method": "Periodic cells of alternating semiconductor and contact, each with two interfaces and its own orientation of the contact, which takes the strain. The learned potential PET-MAD chose each cell's endings and arrangement. Our DFT code then relaxed all but the semiconductor's middle in r²SCAN (PAW, 480 eV). A barrier joins r²SCAN's Fermi level to the bulk's HSE06 band edges through the electrostatic potential in that middle, with spin–orbit coupling in the valence edge. It and the interface energy are means of the cell's two interfaces. The interface energy is against the bulk semiconductor and the strained contact, whose strain energy is the learned potential's, at the chemical potentials given, which are in the middle of any range that is left free, and against the pure element for any added atoms. That with no reservoir has each cell at the potentials that favour it least, of those that the two crystals allow with the difference between the two mixed elements held as given. A relaxation has settled once its forces are under 0.12 eV/Å and the next step promises under 0.03 eV, or once they are under 0.35 eV/Å and two steps have gained under 0.03 eV.", "check_against_measurements": {"summary": "This method failed its comparison with measurements on such contacts. Against 47 published barriers of cleanly laid contacts on III–V crystals, nearly all pure metals and two on an antimony-covered face, it was 0.30 eV off (root mean square), and 0.19 eV too low on average. The difference between two contacts on one crystal was 0.22 eV off, which is worse than the 0.17 eV of predicting none, though the difference between two semiconductors under one metal did beat that. These compounds, the ordered alloys and interface energies are unchecked. So these values are this method's, and aren't known to be a real contact's.", "properties": {}}, "notes": ["every interface is clean and at 0 K; the search lets the outer 3 to 4 Å of each crystal mix, which for a reactive metal can take up most or all of the contact, as that may be only 11 Å thick", "the search is short and can miss the lowest arrangement, and the barriers have no image lowering or band bending", "the k-mesh is shifted to leave out the zone's centre, so states at a band's very edge aren't sampled; a negative barrier means that the Fermi level lies in the band, and its size is rough", "VASP supplied the band edges' small steps from the k-mesh to the true extrema, and the spin–orbit shift", "the two mixed elements' chemical potentials differ as the energies of formation of CdTe and ZnTe do, or as nearly as the contact allows", "CdZnTe₂ is an ordered crystal, which stands for the alloy with equal parts", "a parent compound's calculated gap is 0.2 to 0.4 eV too narrow, so this crystal's is probably narrower than the real alloy's", "the comparison with measurements above has no II–VI crystal; in a separate one, electron barriers on ZnS, ZnTe and CdTe were nearly 0.4 eV too low"], "caution": "Some of these results are doubtful; see the notes after them.", "electron_barrier_eV": 0.62, "hole_barrier_eV": 0.86, "hse06_band_gap_eV": 1.48, "interface_energy_J_per_m2": 0.35, "interface_energy_with_no_reservoir_J_per_m2": 0.75, "values_are": "means over the cells", "cells_without_a_result": 0, "barrier_standard_error_eV": 0.16, "barrier_standard_error_is": "from the difference between a cell's two interfaces", "chemical_potentials_against_the_elements_eV": {"Cd": -0.56, "Zn": -0.56, "Te": -0.56, "Hf": -0.38, "Sn": -0.64}, "cells": [{"contact_face": "(11-21)", "contact_strains_percent": [-0.3, -3.0], "area_angstrom2": 99.8, "formula": "Cd20Hf39Sn19Te45Zn20", "electron_barrier_eV": 0.64, "hole_barrier_eV": 0.83, "interface_energy_J_per_m2": 0.32, "rough_electron_barriers_at_the_semiconductors_upper_and_lower_faces_from_the_field_in_its_middle_eV": [0.79, 0.5], "k_mesh": [4, 4, 1], "largest_force_eV_per_angstrom": 0.073, "relaxation_settled": true, "thickest_mixed_layer_angstrom": 0.7, "contact_atoms": 58, "contact_atoms_over_3.6_angstrom_from_the_semiconductors": 34, "structure_from_the_learned_potential": {"lattice_angstrom": [[4.468, 8.936, 0.0], [-8.936, 4.468, 0.0], [-4.4, -0.847, 39.69]], "species": ["Sn", "Hf", "Hf", "Sn", "Sn", "Sn", "Hf", "Hf", "Hf", "Hf", "Hf", "Hf", "Hf", "Hf", "Te", "Sn", "Te", "Te", "Te", "Te", "Cd", "Cd", "Cd", "Cd", "Cd", "Te", "Te", "Te", "Te", "Te", "Zn", "Zn", "Zn", "Zn", "Zn", "Te", "Te", "Te", "Te", "Te", "Cd", "Cd", "Cd", "Cd", "Cd", "Te", "Te", "Te", "Te", "Te", "Zn", "Zn", "Zn", "Zn", "Zn", "Te", "Te", "Te", "Te", "Te", "Cd", "Cd", "Cd", "Cd", "Cd", "Te", "Te", "Te", "Te", "Te", "Zn", "Zn", "Zn", "Zn", "Zn", "Te", "Te", "Te", "Te", "Te", "Cd", "Cd", "Cd", "Cd", "Cd", "Te", "Te", "Te", "Te", "Te", "Zn", "Zn", "Zn", "Zn", "Te", "Zn", "Te", "Hf", "Te", "Te", "Te", "Hf", "Hf", "Hf", "Hf", "Hf", "Hf", "Hf", "Hf", "Sn", "Sn", "Sn", "Hf", "Hf", "Sn", "Sn", "Sn", "Hf", "Hf", "Hf", "Hf", "Hf", "Hf", "Hf", "Hf", "Sn", "Sn", "Sn", "Hf", "Hf", "Sn", "Sn", "Sn", "Hf", "Hf", "Hf", "Hf", "Hf", "Hf", "Hf", "Hf", "Sn", "Sn"], "cartesian_positions_angstrom": [[1.119, 4.67, -16.8], [-5.046, 8.346, -16.522], [-0.66, 2.367, -16.444], [-6.795, 5.966, -16.425], [-3.924, 11.069, -16.035], [-3.143, 3.832, -15.893], [-5.864, 3.242, -15.505], [-2.1, 8.781, -15.053], [1.158, 9.812, -14.99], [-0.843, 5.519, -14.968], [2.236, 6.536, -14.953], [-4.396, 6.173, -14.666], [-8.858, 4.663, -14.627], [1.56, 3.307, -14.134], [-4.796, 8.996, -13.645], [-1.228, 2.783, -13.571], [-0.931, 10.491, -13.173], [-6.485, 4.984, -12.978], [-2.206, 6.734, -12.864], [2.519, 8.313, -12.722], [0.853, 5.598, -12.256], [-7.14, 7.5, -11.157], [-2.214, 2.154, -11.064], [-2.255, 11.685, -10.765], [-2.288, 6.746, -10.001], [0.325, 6.611, -9.399], [-4.646, 11.175, -9.498], [-4.389, 2.29, -9.276], [-4.844, 6.77, -9.247], [-0.067, 2.151, -9.211], [-4.48, 4.523, -7.78], [-4.465, 9.07, -7.863], [0.006, -0.159, -7.854], [0.008, 4.421, -7.823], [0.026, 8.931, -7.832], [-6.702, 4.468, -6.376], [2.234, 4.468, -6.376], [2.234, 8.936, -6.376], [-2.234, 4.468, -6.376], [-2.234, 8.936, -6.376], [-2.234, 11.169, -4.653], [-6.702, 6.702, -4.653], [2.234, 6.702, -4.653], [-2.234, 2.234, -4.653], [-2.234, 6.702, -4.653], [0.0, 11.169, -2.929], [-4.468, 6.702, -2.929], [-4.468, 11.169, -2.929], [0.0, 2.234, -2.929], [0.0, 6.702, -2.929], [-4.468, 4.468, -1.464], [-4.468, 8.936, -1.464], [0.0, 0.0, -1.464], [0.0, 4.468, -1.464], [0.0, 8.936, -1.464], [-6.702, 4.468, 0.0], [2.234, 4.468, 0.0], [2.234, 8.936, 0.0], [-2.234, 4.468, 0.0], [-2.234, 8.936, 0.0], [-2.234, 11.169, 1.724], [-6.702, 6.702, 1.724], [2.234, 6.702, 1.724], [-2.234, 2.234, 1.724], [-2.234, 6.702, 1.724], [0.0, 11.169, 3.447], [-4.468, 6.702, 3.447], [-4.468, 11.169, 3.447], [0.0, 2.234, 3.447], [0.0, 6.702, 3.447], [-4.468, 4.468, 4.912], [-4.468, 8.936, 4.912], [0.0, 0.0, 4.912], [0.0, 4.468, 4.912], [0.0, 8.936, 4.912], [-6.702, 4.468, 6.376], [2.234, 4.468, 6.376], [2.234, 8.936, 6.376], [-2.234, 4.468, 6.376], [-2.234, 8.936, 6.376], [-2.444, 11.132, 8.093], [-6.634, 6.738, 8.112], [2.452, 6.73, 8.094], [-2.248, 2.235, 8.095], [-2.094, 6.721, 8.115], [0.194, 6.38, 9.66], [-0.112, 10.975, 9.719], [-4.406, 6.638, 9.836], [-4.469, 11.11, 10.073], [-0.017, 2.357, 9.875], [0.154, 8.632, 10.823], [-7.985, 4.495, 10.921], [-5.36, 4.317, 10.874], [-4.733, 7.675, 12.359], [-1.805, 7.458, 12.515], [-6.557, 5.674, 12.596], [2.456, 8.946, 12.686], [-0.386, 2.588, 12.717], [-3.086, 3.619, 12.781], [1.0, 5.11, 13.183], [-2.633, 11.405, 13.42], [-5.416, 10.753, 13.892], [0.343, 7.91, 14.411], [-8.518, 4.858, 14.455], [-6.249, 7.421, 14.66], [-1.762, 5.324, 14.649], [-3.123, 8.596, 14.716], [-4.99, 4.258, 14.853], [-2.592, 1.848, 15.122], [-0.81, 10.21, 15.801], [-0.109, 2.998, 15.747], [2.755, 8.064, 16.156], [1.04, 5.673, 16.164], [-3.379, 11.645, 16.267], [-5.14, 9.33, 16.53], [-1.364, 7.195, 16.791], [-6.761, 5.338, 16.841], [-4.131, 6.465, 17.151], [-4.878, 3.131, 17.996], [-1.722, 4.195, 17.843], [-2.65, 9.518, 18.025], [1.71, 3.519, 17.997], [0.788, 8.878, 18.14], [-0.58, 0.974, 18.053], [3.211, 6.602, 18.865], [0.481, 5.908, 19.122], [-3.145, 12.152, 19.207], [-4.759, 8.212, 19.624], [-6.471, 5.838, 19.733], [-1.971, 7.333, 19.705], [-3.684, 4.978, 19.86], [-0.867, 9.949, 20.301], [-0.017, 2.791, 20.236], [-2.733, 2.094, 20.544], [1.12, 7.739, 21.301], [4.214, 8.769, 21.367], [-1.199, 5.185, 21.404], [-5.797, 3.65, 21.451], [2.122, 4.508, 21.503], [-3.645, 10.06, 21.588], [-4.27, 6.725, 22.376], [-7.048, 5.998, 22.634], [-1.618, 7.824, 22.631]]}, "structure_relaxed_in_r2scan": {"lattice_angstrom": [[4.468, 8.936, 0.0], [-8.936, 4.468, 0.0], [-4.411, -0.818, 39.726]], "species": ["Sn", "Hf", "Hf", "Sn", "Sn", "Sn", "Hf", "Hf", "Hf", "Hf", "Hf", "Hf", "Hf", "Hf", "Te", "Sn", "Te", "Te", "Te", "Te", "Cd", "Cd", "Cd", "Cd", "Cd", "Te", "Te", "Te", "Te", "Te", "Zn", "Zn", "Zn", "Zn", "Zn", "Te", "Te", "Te", "Te", "Te", "Cd", "Cd", "Cd", "Cd", "Cd", "Te", "Te", "Te", "Te", "Te", "Zn", "Zn", "Zn", "Zn", "Zn", "Te", "Te", "Te", "Te", "Te", "Cd", "Cd", "Cd", "Cd", "Cd", "Te", "Te", "Te", "Te", "Te", "Zn", "Zn", "Zn", "Zn", "Zn", "Te", "Te", "Te", "Te", "Te", "Cd", "Cd", "Cd", "Cd", "Cd", "Te", "Te", "Te", "Te", "Te", "Zn", "Zn", "Zn", "Zn", "Te", "Zn", "Te", "Hf", "Te", "Te", "Te", "Hf", "Hf", "Hf", "Hf", "Hf", "Hf", "Hf", "Hf", "Sn", "Sn", "Sn", "Hf", "Hf", "Sn", "Sn", "Sn", "Hf", "Hf", "Hf", "Hf", "Hf", "Hf", "Hf", "Hf", "Sn", "Sn", "Sn", "Hf", "Hf", "Sn", "Sn", "Sn", "Hf", "Hf", "Hf", "Hf", "Hf", "Hf", "Hf", "Hf", "Sn", "Sn"], "cartesian_positions_angstrom": [[1.114, 4.65, -16.808], [-5.039, 8.35, -16.517], [-0.68, 2.372, -16.46], [-6.8, 5.96, -16.463], [-3.91, 11.058, -16.041], [-3.155, 3.833, -15.935], [-5.868, 3.254, -15.489], [-2.091, 8.78, -15.1], [1.136, 9.836, -15.034], [-0.869, 5.524, -15.005], [2.246, 6.535, -14.981], [-4.382, 6.165, -14.706], [-8.842, 4.644, -14.659], [1.566, 3.284, -14.141], [-4.83, 8.984, -13.591], [-1.2, 2.744, -13.561], [-0.935, 10.488, -13.182], [-6.475, 4.975, -12.989], [-2.229, 6.728, -12.876], [2.519, 8.337, -12.76], [0.864, 5.579, -12.332], [-7.176, 7.519, -11.156], [-2.262, 2.234, -11.078], [-2.259, 11.689, -10.794], [-2.283, 6.78, -10.024], [0.327, 6.62, -9.405], [-4.647, 11.164, -9.492], [-4.411, 2.285, -9.26], [-4.841, 6.764, -9.256], [-0.084, 2.155, -9.197], [-4.476, 4.529, -7.786], [-4.462, 9.06, -7.87], [0.004, -0.164, -7.865], [0.005, 4.435, -7.834], [0.024, 8.914, -7.834], [-6.702, 4.468, -6.376], [2.234, 4.468, -6.376], [2.234, 8.936, -6.376], [-2.234, 4.468, -6.376], [-2.234, 8.936, -6.376], [-2.234, 11.169, -4.653], [-6.702, 6.702, -4.653], [2.234, 6.702, -4.653], [-2.234, 2.234, -4.653], [-2.234, 6.702, -4.653], [0.0, 11.169, -2.929], [-4.468, 6.702, -2.929], [-4.468, 11.169, -2.929], [0.0, 2.234, -2.929], [0.0, 6.702, -2.929], [-4.468, 4.468, -1.464], [-4.468, 8.936, -1.464], [0.0, 0.0, -1.464], [0.0, 4.468, -1.464], [0.0, 8.936, -1.464], [-6.702, 4.468, 0.0], [2.234, 4.468, 0.0], [2.234, 8.936, 0.0], [-2.234, 4.468, 0.0], [-2.234, 8.936, 0.0], [-2.234, 11.169, 1.724], [-6.702, 6.702, 1.724], [2.234, 6.702, 1.724], [-2.234, 2.234, 1.724], [-2.234, 6.702, 1.724], [0.0, 11.169, 3.447], [-4.468, 6.702, 3.447], [-4.468, 11.169, 3.447], [0.0, 2.234, 3.447], [0.0, 6.702, 3.447], [-4.468, 4.468, 4.912], [-4.468, 8.936, 4.912], [0.0, 0.0, 4.912], [0.0, 4.468, 4.912], [0.0, 8.936, 4.912], [-6.702, 4.468, 6.376], [2.234, 4.468, 6.376], [2.234, 8.936, 6.376], [-2.234, 4.468, 6.376], [-2.234, 8.936, 6.376], [-2.448, 11.13, 8.097], [-6.628, 6.736, 8.126], [2.462, 6.738, 8.094], [-2.265, 2.23, 8.097], [-2.081, 6.719, 8.106], [0.201, 6.383, 9.655], [-0.112, 11.017, 9.738], [-4.374, 6.674, 9.812], [-4.462, 11.178, 10.071], [-0.027, 2.408, 9.833], [0.139, 8.652, 10.791], [-8.03, 4.576, 10.949], [-5.381, 4.401, 10.885], [-4.758, 7.567, 12.374], [-1.792, 7.461, 12.505], [-6.601, 5.652, 12.646], [2.442, 8.928, 12.685], [-0.35, 2.564, 12.702], [-3.064, 3.598, 12.789], [1.019, 5.047, 13.202], [-2.666, 11.41, 13.383], [-5.443, 10.742, 13.902], [0.343, 7.916, 14.438], [-8.562, 4.829, 14.466], [-6.247, 7.394, 14.684], [-1.738, 5.317, 14.628], [-3.081, 8.585, 14.749], [-4.975, 4.253, 14.845], [-2.576, 1.804, 15.092], [-0.788, 10.222, 15.813], [-0.119, 2.983, 15.759], [2.745, 8.052, 16.203], [1.034, 5.661, 16.169], [-3.374, 11.612, 16.248], [-5.146, 9.322, 16.528], [-1.389, 7.142, 16.808], [-6.759, 5.297, 16.837], [-4.161, 6.459, 17.181], [-4.859, 3.122, 18.008], [-1.69, 4.196, 17.88], [-2.638, 9.506, 18.007], [1.7, 3.499, 17.982], [0.742, 8.844, 18.149], [-0.57, 0.978, 18.083], [3.215, 6.587, 18.869], [0.488, 5.889, 19.156], [-3.143, 12.15, 19.206], [-4.77, 8.244, 19.628], [-6.445, 5.848, 19.739], [-1.987, 7.324, 19.716], [-3.672, 4.945, 19.876], [-0.866, 9.954, 20.302], [-0.014, 2.801, 20.255], [-2.732, 2.112, 20.59], [1.09, 7.742, 21.313], [4.225, 8.8, 21.351], [-1.197, 5.206, 21.453], [-5.822, 3.659, 21.469], [2.13, 4.518, 21.532], [-3.646, 10.084, 21.583], [-4.279, 6.734, 22.341], [-7.054, 6.031, 22.625], [-1.65, 7.853, 22.647]]}}, {"contact_face": "(10-11)", "contact_strains_percent": [6.3, -3.4], "area_angstrom2": 79.8, "formula": "Cd16Hf27Sn15Te37Zn16", "electron_barrier_eV": 0.59, "hole_barrier_eV": 0.89, "interface_energy_J_per_m2": 0.38, "rough_electron_barriers_at_the_semiconductors_upper_and_lower_faces_from_the_field_in_its_middle_eV": [0.87, 0.3], "k_mesh": [4, 4, 1], "largest_force_eV_per_angstrom": 0.049, "relaxation_settled": true, "thickest_mixed_layer_angstrom": 0.6, "contact_atoms": 42, "contact_atoms_over_3.6_angstrom_from_the_semiconductors": 25, "structure_from_the_learned_potential": {"lattice_angstrom": [[-8.936, 0.0, 0.0], [-4.468, -8.936, 0.0], [0.217, -1.459, 40.606]], "species": ["Sn", "Hf", "Hf", "Hf", "Hf", "Sn", "Hf", "Sn", "Sn", "Hf", "Hf", "Hf", "Te", "Te", "Hf", "Te", "Te", "Te", "Cd", "Cd", "Cd", "Cd", "Te", "Te", "Te", "Te", "Zn", "Zn", "Zn", "Zn", "Te", "Te", "Te", "Te", "Cd", "Cd", "Cd", "Cd", "Te", "Te", "Te", "Te", "Zn", "Zn", "Zn", "Zn", "Te", "Te", "Te", "Te", "Cd", "Cd", "Cd", "Cd", "Te", "Te", "Te", "Te", "Zn", "Zn", "Zn", "Zn", "Te", "Te", "Te", "Te", "Cd", "Cd", "Cd", "Cd", "Te", "Te", "Te", "Te", "Zn", "Zn", "Zn", "Te", "Te", "Zn", "Te", "Te", "Hf", "Hf", "Sn", "Sn", "Hf", "Hf", "Sn", "Hf", "Hf", "Hf", "Sn", "Hf", "Sn", "Hf", "Sn", "Hf", "Hf", "Sn", "Hf", "Sn", "Hf", "Hf", "Sn", "Hf", "Hf", "Sn", "Hf", "Hf", "Sn"], "cartesian_positions_angstrom": [[-10.663, -4.487, -17.941], [-12.4, -6.861, -17.885], [-7.083, -8.29, -17.313], [-4.506, -3.587, -17.352], [-8.096, -5.174, -16.425], [-9.831, -7.492, -16.319], [-10.057, -2.408, -16.083], [-7.008, -2.381, -16.272], [-5.414, -6.124, -15.801], [-12.487, -8.679, -15.393], [-4.381, -1.385, -15.246], [-11.531, -5.059, -15.118], [-1.845, -0.184, -14.502], [-9.016, -4.216, -13.853], [-6.061, -3.923, -13.926], [-3.741, -6.798, -13.138], [-6.372, -0.872, -13.177], [-3.459, -3.17, -13.137], [-6.212, -5.719, -11.382], [-6.661, -2.924, -11.095], [-11.081, -7.043, -10.806], [-2.333, -2.509, -10.632], [-8.68, -6.7, -9.502], [-8.87, -2.261, -9.359], [-4.493, -6.676, -9.237], [-4.636, -2.192, -9.164], [-8.936, -4.548, -7.874], [-4.46, -4.465, -7.769], [-4.452, 0.131, -7.834], [-0.01, 0.005, -7.812], [-2.234, -4.468, -6.376], [-6.702, -4.468, -6.376], [-6.702, 0.0, -6.376], [-2.234, 0.0, -6.376], [-11.169, -6.702, -4.653], [-6.702, -6.702, -4.653], [-6.702, -2.234, -4.653], [-2.234, -2.234, -4.653], [-8.936, -6.702, -2.929], [-4.468, -6.702, -2.929], [-4.468, -2.234, -2.929], [-8.936, -2.234, -2.929], [-8.936, -4.468, -1.464], [-4.468, -4.468, -1.464], [-4.468, 0.0, -1.464], [0.0, 0.0, -1.464], [-2.234, -4.468, 0.0], [-6.702, -4.468, 0.0], [-6.702, 0.0, 0.0], [-2.234, 0.0, 0.0], [-11.169, -6.702, 1.724], [-6.702, -6.702, 1.724], [-6.702, -2.234, 1.724], [-2.234, -2.234, 1.724], [-8.936, -6.702, 3.447], [-4.468, -6.702, 3.447], [-4.468, -2.234, 3.447], [-8.936, -2.234, 3.447], [-8.936, -4.468, 4.912], [-4.468, -4.468, 4.912], [-4.468, 0.0, 4.912], [0.0, 0.0, 4.912], [-2.234, -4.468, 6.376], [-6.702, -4.468, 6.376], [-6.702, 0.0, 6.376], [-2.234, 0.0, 6.376], [-11.286, -6.698, 8.118], [-6.57, -6.71, 8.128], [-6.557, -2.243, 8.095], [-2.284, -2.213, 8.068], [-4.393, -2.368, 9.878], [-8.924, -2.423, 9.723], [-4.468, -6.627, 9.985], [-8.947, -6.58, 9.83], [-4.832, -0.018, 10.7], [-8.59, -0.094, 10.724], [-9.662, -4.49, 11.39], [-6.702, -0.396, 12.607], [-4.576, -3.951, 13.337], [-10.688, -3.911, 13.435], [-6.085, -8.062, 14.0], [-7.951, -5.111, 14.137], [-6.74, -2.595, 14.58], [-12.364, -8.39, 15.021], [-9.673, -1.939, 15.107], [-11.234, -5.791, 15.52], [-5.403, -5.747, 15.536], [-3.384, -2.977, 15.777], [-5.079, -0.622, 15.983], [-8.781, -4.596, 16.823], [-6.837, -8.768, 16.839], [-7.804, -1.294, 17.362], [-5.957, -3.592, 17.363], [-10.106, -7.519, 17.841], [-4.332, -7.492, 17.754], [-3.303, -4.766, 18.16], [-1.547, -2.461, 18.2], [-6.863, -6.301, 18.857], [-4.27, -1.529, 18.987], [-9.647, -5.382, 19.642], [-7.841, -3.042, 19.638], [-6.776, -0.329, 20.035], [-0.953, -0.361, 20.025], [-3.375, -6.557, 20.42], [-5.141, -4.196, 20.421], [-8.808, -8.079, 21.227], [-2.354, -3.266, 21.209], [-5.998, -7.168, 21.831], [-7.781, -4.86, 21.812], [-5.595, -2.04, 22.262], [-8.785, -2.081, 22.347]]}, "structure_relaxed_in_r2scan": {"lattice_angstrom": [[-8.936, 0.0, 0.0], [-4.468, -8.936, 0.0], [0.222, -1.464, 40.562]], "species": ["Sn", "Hf", "Hf", "Hf", "Hf", "Sn", "Hf", "Sn", "Sn", "Hf", "Hf", "Hf", "Te", "Te", "Hf", "Te", "Te", "Te", "Cd", "Cd", "Cd", "Cd", "Te", "Te", "Te", "Te", "Zn", "Zn", "Zn", "Zn", "Te", "Te", "Te", "Te", "Cd", "Cd", "Cd", "Cd", "Te", "Te", "Te", "Te", "Zn", "Zn", "Zn", "Zn", "Te", "Te", "Te", "Te", "Cd", "Cd", "Cd", "Cd", "Te", "Te", "Te", "Te", "Zn", "Zn", "Zn", "Zn", "Te", "Te", "Te", "Te", "Cd", "Cd", "Cd", "Cd", "Te", "Te", "Te", "Te", "Zn", "Zn", "Zn", "Te", "Te", "Zn", "Te", "Te", "Hf", "Hf", "Sn", "Sn", "Hf", "Hf", "Sn", "Hf", "Hf", "Hf", "Sn", "Hf", "Sn", "Hf", "Sn", "Hf", "Hf", "Sn", "Hf", "Sn", "Hf", "Hf", "Sn", "Hf", "Hf", "Sn", "Hf", "Hf", "Sn"], "cartesian_positions_angstrom": [[-10.646, -4.517, -17.93], [-12.404, -6.863, -17.854], [-7.072, -8.247, -17.302], [-4.482, -3.623, -17.353], [-8.068, -5.171, -16.41], [-9.804, -7.483, -16.337], [-10.027, -2.412, -16.1], [-6.984, -2.401, -16.227], [-5.42, -6.15, -15.812], [-12.517, -8.684, -15.393], [-4.354, -1.44, -15.278], [-11.558, -5.084, -15.122], [-1.859, -0.224, -14.498], [-8.996, -4.282, -13.831], [-6.013, -3.995, -13.912], [-3.899, -6.776, -13.135], [-6.294, -0.758, -13.163], [-3.437, -3.183, -13.121], [-6.299, -5.667, -11.306], [-6.659, -2.882, -11.15], [-11.06, -7.156, -10.91], [-2.348, -2.455, -10.631], [-8.702, -6.694, -9.513], [-8.86, -2.24, -9.375], [-4.461, -6.685, -9.268], [-4.654, -2.184, -9.156], [-8.947, -4.532, -7.893], [-4.456, -4.478, -7.783], [-4.454, 0.137, -7.843], [-0.013, 0.015, -7.824], [-2.234, -4.468, -6.376], [-6.702, -4.468, -6.376], [-6.702, 0.0, -6.376], [-2.234, 0.0, -6.376], [-11.169, -6.702, -4.653], [-6.702, -6.702, -4.653], [-6.702, -2.234, -4.653], [-2.234, -2.234, -4.653], [-8.936, -6.702, -2.929], [-4.468, -6.702, -2.929], [-4.468, -2.234, -2.929], [-8.936, -2.234, -2.929], [-8.936, -4.468, -1.464], [-4.468, -4.468, -1.464], [-4.468, 0.0, -1.464], [0.0, 0.0, -1.464], [-2.234, -4.468, 0.0], [-6.702, -4.468, 0.0], [-6.702, 0.0, 0.0], [-2.234, 0.0, 0.0], [-11.169, -6.702, 1.724], [-6.702, -6.702, 1.724], [-6.702, -2.234, 1.724], [-2.234, -2.234, 1.724], [-8.936, -6.702, 3.447], [-4.468, -6.702, 3.447], [-4.468, -2.234, 3.447], [-8.936, -2.234, 3.447], [-8.936, -4.468, 4.912], [-4.468, -4.468, 4.912], [-4.468, 0.0, 4.912], [0.0, 0.0, 4.912], [-2.234, -4.468, 6.376], [-6.702, -4.468, 6.376], [-6.702, 0.0, 6.376], [-2.234, 0.0, 6.376], [-11.279, -6.698, 8.13], [-6.575, -6.714, 8.133], [-6.59, -2.243, 8.107], [-2.273, -2.211, 8.076], [-4.401, -2.362, 9.865], [-8.936, -2.437, 9.746], [-4.474, -6.633, 9.983], [-8.944, -6.566, 9.837], [-4.82, -0.01, 10.69], [-8.561, -0.1, 10.717], [-9.697, -4.503, 11.448], [-6.682, -0.344, 12.598], [-4.577, -3.909, 13.349], [-10.725, -3.867, 13.477], [-6.063, -8.033, 13.98], [-7.891, -5.1, 14.098], [-6.738, -2.579, 14.586], [-12.331, -8.366, 15.032], [-9.674, -1.874, 15.081], [-11.235, -5.768, 15.52], [-5.369, -5.772, 15.551], [-3.384, -2.959, 15.8], [-5.099, -0.619, 16.004], [-8.79, -4.578, 16.779], [-6.85, -8.773, 16.831], [-7.814, -1.31, 17.333], [-5.978, -3.597, 17.35], [-10.138, -7.503, 17.811], [-4.346, -7.496, 17.758], [-3.321, -4.762, 18.16], [-1.532, -2.472, 18.19], [-6.836, -6.282, 18.89], [-4.277, -1.588, 18.961], [-9.628, -5.375, 19.595], [-7.824, -3.051, 19.624], [-6.762, -0.344, 20.02], [-0.945, -0.358, 20.006], [-3.349, -6.559, 20.399], [-5.124, -4.201, 20.427], [-8.763, -8.052, 21.117], [-2.348, -3.308, 21.192], [-5.984, -7.168, 21.795], [-7.792, -4.875, 21.796], [-5.615, -2.06, 22.265], [-8.782, -2.095, 22.313]]}}], "notes_on_the_results": {"notes": ["in cells 1 and 2 the two interfaces together are rich in the semiconductor's anions, as the search could choose among a face's endings and add atoms; a real contact with fewer to draw on could have another barrier", "the search could add or remove atoms at the chemical potentials given, as if from a reservoir, and the interface energy includes what that gained; had the two crystals been their only source, with pure elements left over or the alloy's proportions shifted, the same cells would give 0.75 J/m², or less if those elements reacted in turn", "along (001) this ordered alloy is a stack of pure planes, and the search tried only three of each face's four endings, so which parent compound's layer meets the contact, and a surplus of up to a plane, may come from that limit or from only a slight preference"]}, "run_times": ["structure search with the learned potential PET-MAD, 2 runs (111 to 143 atoms): 409 to 1,064 s each on 16 vCPUs (AMD EPYC, Intel Xeon).", "r²SCAN relaxation in our DFT code, 2 runs (111 to 143 atoms): 348 to 391 s each on 16 vCPUs (AMD EPYC).", "r²SCAN single point in our DFT code (143 atoms): 1,620 s on 60 vCPUs (Intel Xeon).", "r²SCAN single point in our DFT code (111 atoms): 814 s on 16 vCPUs (Intel Xeon)."]}